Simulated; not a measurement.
{"formula": "Bi2TeS5", "space_group": "Cmcm", "property": "lattice thermal conductivity", "of": {"temperature_K": 300}, "method": {"name": "harmonic phonons by finite displacements in r²SCAN+rVV10", "program": "Our DFT code for the forces and phonopy 4.13 for the interpolation, with our own scripts for the force constants and sums", "known_error": "In our tests of r²SCAN, 11 of 136 crystals with a measured structure had an imaginary mode, and in 7 crystals whose lowest mode was at 20i to 73i cm⁻¹, VASP's lay within 9 cm⁻¹ of it."}, "notes": ["Wavevectors q are in the reciprocal axes of the conventional cell. After ≡ comes the shortest equivalent one.", "The vibrations are calculated without spin–orbit coupling, which can shift them with such heavy atoms.", "The remaining notes are on the crystal's structure and ground state.", "The ground state's two gaps alone don't show whether spin–orbit coupling has inverted the bands.", "Without spin–orbit coupling, the gap in r²SCAN+rVV10 of a compound of Pb, Bi or Po can be far wider than the real one, as it is in PbTe and Bi₂Te₃."], "caution": "Some of these results are doubtful; see the notes after them.", "structure": {"cell": {"a": 5.502, "b": 13.951, "c": 12.69}, "sites": [["Bi", "8f", 0, 0.1678, 0.0675], ["Te", "4c", 0, 0.8341, 0.25], ["S", "4c", 0, 0.2904, 0.25], ["S", "8f", 0, 0.0522, 0.6133], ["S", "8f", 0, 0.3144, 0.5579]], "relaxed_in": "r²SCAN+rVV10", "starting_structure": "a calculated one from the Alexandria database"}, "values": {"conductivity_W_per_m_K": null}, "ground_state": {"method": "r²SCAN+rVV10", "program": "our DFT code", "energy_above_hull_meV_per_atom": 122, "magnetic_order": "none"}, "notes_on_the_results": {"notes": ["No conductivity was calculated, since the Boltzmann equation needs every phonon to be real.", "There are imaginary modes at 4 of the 6 wavevectors that were calculated. The lowest calculated mode is 185i cm⁻¹ at the zone-boundary point q = (1, 0, 0) ≡ (0, 1, 0). It has 75% of its kinetic energy on S and 25% on Te, and moves the atoms mostly along a. S moves furthest. So the crystal would distort at 0 K, unless zero-point motion prevents it. Heat can make such a structure stable, which harmonic phonons can't show."]}, "run_times": {"this_property": ["Our DFT code, r²SCAN+rVV10 single point, 66 runs: from 18 s (16 atoms, 128 k-points) to 2.1 min (32 atoms, 64 k-points) on 16 vCPUs (AMD EPYC), summing to 71 min.", "Our DFT code, r²SCAN DFPT permittivity and Born charges with their ground state (16 atoms, 80 k-points, 270-point k-mesh for the density and further k-points of its own for the field's response): 11 s on one H100 GPU.", "phonopy, phonon spectrum and thermal properties from given force constants (16 atoms): 4 s on 4 vCPUs (AMD EPYC).", "phonopy, phonon density of states from given force constants (16 atoms): 2 s on 4 vCPUs (AMD EPYC).", "Together these used 19 vCPU-hours and 11 s of an H100."]}}